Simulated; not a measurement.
{"formula": "Ca(NH3)2Cl2", "space_group": "Imma", "property": "band gap under pressure", "method": {"name": "r²SCAN+rVV10, from cells of slightly less and more volume with the shape and atoms relaxed, at 0 K", "program": "dft", "known_error": "In our tests of r²SCAN on nine mostly stiff crystals without moments, the gap's dE/d ln V was on average 1.0 eV from the measured one and its dE/dP 7 meV per GPa, though a soft crystal's error per GPa can be many times that."}, "notes": ["Its molecules, chains or layers are only weakly bound to one another, so the modulus, and any slope per GPa, is rough.", "The remaining notes are on the crystal's structure and ground state.", "The gap in r²SCAN+rVV10 is typically 20 to 30% too narrow, by our tests."], "values": {"gap_slope_with_pressure_meV_per_GPa": 106, "gap_slope_with_log_volume_eV": -2.12, "least_direct_gap_slope_with_log_volume_eV": -2.12, "hydrostatic_bulk_modulus_GPa": 20.1}, "structure": {"cell": {"a": 7.99, "b": 8.587, "c": 8.306}, "sites": [["Ca", "4e", 0, 0.25, 0.2411], ["N", "8h", 0, 0.0371, 0.7674], ["H", "8h", 0, 0.0889, 0.6572], ["H", "16j", 0.101, 0.0817, 0.8266], ["Cl", "8i", 0.24, 0.25, 0.4747]], "relaxed_in": "r²SCAN+rVV10", "starting_structure": "a guess, made by putting other elements into another crystal's structure, and relaxing or resizing it with learned potentials"}, "ground_state": {"method": "r²SCAN+rVV10", "program": "dft", "energy_above_hull_meV_per_atom": 0, "band_gap_eV": 5.53, "magnetic_order": "none"}, "notes_on_the_results": {"notes": ["With 2% less and more volume (steps of 0.02 in ln V), and the shape and atoms relaxed, the pressure changes by +0.43 and −0.38 GPa, which is a bulk modulus of 20.1 GPa. Each 1% of volume changes a by 0.21%, b by 0.38% and c by 0.41%.", "The r²SCAN+rVV10 gap changes by +42 meV when squeezed and by −43 meV when stretched, so dE/d ln V is −2.12 eV and dE/dP is 105.7 meV per GPa.", "The gap stays direct, so the least direct gap has nearly the same slope."]}, "run_times": {"this_property": ["r²SCAN+rVV10 relaxation in a fixed cell, 8 runs (22 atoms, 192 k-points): from 8 s (1 step) to 22 s (4 steps) on 16 vCPUs (Intel Xeon), summing to 1.8 min.", "r²SCAN+rVV10 single point with band energies, 3 runs (22 atoms, 32 k-points, bands at 18 k-points): 6 to 7 s each on 16 vCPUs (Intel Xeon), summing to 19 s.", "Together these used 33 vCPU-minutes."]}}